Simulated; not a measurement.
{"material": "Zn₀.₃₇₅Cd₀.₆₂₅S/Si₀.₀₆₂₅Ge₀.₉₃₇₅ on Ge(110)", "family": "junctions between semiconductors of different families", "design": {"substrate": "Ge", "face": "110", "first": "Zn0.375Cd0.625S", "second": "Si0.0625Ge0.9375"}, "junction": "Zn₀.₃₇₅Cd₀.₆₂₅S/Si₀.₀₆₂₅Ge₀.₉₃₇₅ on Ge(110)", "substrate": "Ge", "face": "110", "method": "VASP. Each layer is strained to the substrate's lattice and relaxed in r²SCAN+rVV10. Its band edges are HSE06's, plus the shift that spin–orbit coupling gives the valence edge in r²SCAN. A superlattice of the two, relaxed in r²SCAN, lines them up. An alloy's conduction edge is the centre of its lowest unfolded valley. Its valence edge comes from the centre of its cell's three top levels, split again by the standard three-band formula, with its parents' calculated splitting under this strain and the cell's own strength of spin–orbit coupling.", "check_against_measurements": {"summary": "Against 14 measured junctions between families, the barrier for holes missed by 0.38 eV on average and by up to 0.75. Ten have germanium or its tin alloy as one side, six of them from one laboratory, and all ten steps came out too large in size. Only two join a III–V to a II–VI, and both came out about 0.2 eV too small. The other two, with silicon and copper chloride, came out 0.6 eV too small, and silicon-rich layers were left out of these rules after that was seen. Ten were measured on (001), where the offset depends on the interface's make-up, and all were calculated on (110). Barriers for electrons missed by 0.34 on average, their changes were no better than predicting none, and the gaps weren't scored.", "properties": {"barrier for holes": {"bar": "missed, with values 0.38 eV off on average against a bar of 0.34, though its error in a change is 0.17 where predicting no change has 0.49", "least_change_taken_as_resolved": "0.65 eV"}}, "failed": {"barrier for electrons": "an error in a change of 0.34 eV, against a bar of 0.17 and 0.33 for predicting no change"}}, "limits": "The atoms are at rest and the interfaces abrupt. Each layer is taken as coherent and uniform, whether or not it could be grown so. This method's gaps are mostly too small, by up to about 0.3 eV in cubic III–V compounds, 0.5 in cubic II–VI ones and 0.9 in ZnO, so it can close a narrow gap that is really open. Real interfaces between families mix and dope each other, which is left out. Against the centre of the top levels in cells of 256 atoms, in r²SCAN without spin–orbit coupling, an alloy's valence edge was mostly within 0.04 eV, but up to 0.12 too low in alloys of very unlike anions, whose highest, partly localised level lay up to 0.18 above it. The small cell also mixes the valleys, so the conduction edge can lie 0.3 eV above the cell's lowest level, and is then uncertain by about 0.1.", "definition": "A barrier is the step in energy that a carrier meets in passing from the first layer into the second, as the mean of the superlattice's two interfaces. For electrons it is the second layer's conduction edge less the first's, and for holes the first layer's valence edge less the second's.", "barriers_eV": {"HSE06": {"electrons": 0.254, "holes": -1.885}, "HSE06 with spin–orbit coupling": {"electrons": 0.254, "holes": -1.956}}, "alignment_as_calculated": "of type II, with electrons in the first layer and holes in the second, whose edges lie 0.49 eV apart (within the method's error of touching), though its smaller barrier is near enough to zero for the method's error to change the type", "first_layer": {"material": "Zn0.375Cd0.625S", "cell": "one special quasirandom structure of 32 atoms", "unstrained_a_by_Vegards_law_A": 5.678, "mean_strain_in_plane_percent": -0.49, "strain_along_growth_axis_percent": 0.24, "mean_tensile_stress_in_plane_GPa": -0.6, "mean_bond_lengths_A": {"Cd–S": 2.521, "Zn–S": 2.348}, "band_gap_eV": {"HSE06": 2.454, "HSE06 with spin–orbit coupling": 2.442}, "HSE06_valleys_above_conduction_edge_eV": {"Γ": [0.0], "L": [1.73, 1.73, 1.69, 1.69], "X": [1.93, 1.93, 1.85], "Δ": [2.06, 2.06, 2.02]}, "splitting_of_top_two_valence_bands_from_its_parents_under_this_strain_eV": 0.02, "small_cells_own_highest_level_above_the_valence_edge_eV": 0.006, "structure_before_relaxing": {"cell_A": [[7.99, 0.0, 0.0], [0.0, 11.3, 0.0], [0.0, 0.0, 8.054]], "symbols": ["Zn", "S", "Zn", "S", "Cd", "S", "Zn", "S", "Zn", "S", "Cd", "S", "Zn", "S", "Cd", "S", "Cd", "S", "Cd", "S", "Cd", "S", "Cd", "S", "Zn", "S", "Cd", "S", "Cd", "S", "Cd", "S"], "positions_A": [[0.0, 0.0, 1.007], [0.0, 1.412, 3.02], [1.998, 2.825, 3.02], [1.998, 4.238, 1.007], [0.0, 0.0, 5.034], [0.0, 1.412, 7.047], [1.998, 2.825, 7.047], [1.998, 4.238, 5.034], [0.0, 5.65, 1.007], [0.0, 7.062, 3.02], [1.998, 8.475, 3.02], [1.998, 9.888, 1.007], [0.0, 5.65, 5.034], [0.0, 7.062, 7.047], [1.998, 8.475, 7.047], [1.998, 9.888, 5.034], [3.995, 0.0, 1.007], [3.995, 1.412, 3.02], [5.993, 2.825, 3.02], [5.993, 4.238, 1.007], [3.995, 0.0, 5.034], [3.995, 1.412, 7.047], [5.993, 2.825, 7.047], [5.993, 4.238, 5.034], [3.995, 5.65, 1.007], [3.995, 7.062, 3.02], [5.993, 8.475, 3.02], [5.993, 9.888, 1.007], [3.995, 5.65, 5.034], [3.995, 7.062, 7.047], [5.993, 8.475, 7.047], [5.993, 9.888, 5.034]]}, "structure_after_relaxing": {"cell_A": [[7.99, 0.0, 0.0], [0.0, 11.3, 0.0], [0.0, 0.0, 8.049]], "symbols": ["Zn", "S", "Zn", "S", "Cd", "S", "Zn", "S", "Zn", "S", "Cd", "S", "Zn", "S", "Cd", "S", "Cd", "S", "Cd", "S", "Cd", "S", "Cd", "S", "Zn", "S", "Cd", "S", "Cd", "S", "Cd", "S"], "positions_A": [[0.037, 0.077, 1.006], [0.12, 1.452, 2.891], [1.957, 2.902, 2.971], [1.991, 4.242, 1.006], [0.036, 0.096, 5.031], [0.12, 1.452, 7.171], [1.957, 2.902, 7.091], [1.859, 4.099, 5.031], [0.038, 5.582, 1.006], [0.016, 6.804, 3.021], [1.954, 8.404, 2.971], [1.876, 9.965, 1.006], [0.036, 5.565, 5.031], [0.016, 6.804, 7.04], [1.954, 8.404, 7.091], [1.998, 9.826, 5.031], [3.97, 0.07, 1.006], [3.879, 1.59, 3.016], [6.038, 2.885, 2.971], [5.988, 4.436, 1.006], [3.965, 0.081, 5.031], [3.879, 1.59, 7.045], [6.038, 2.885, 7.091], [6.095, 4.304, 5.031], [3.947, 5.588, 1.006], [3.991, 6.941, 2.895], [6.048, 8.412, 2.973], [6.121, 10.023, 1.006], [3.92, 5.582, 5.031], [3.991, 6.941, 7.167], [6.048, 8.412, 7.089], [5.998, 9.886, 5.031]]}}, "second_layer": {"material": "Si0.0625Ge0.9375", "cell": "one special quasirandom structure of 32 atoms", "unstrained_a_by_Vegards_law_A": 5.637, "mean_strain_in_plane_percent": 0.23, "strain_along_growth_axis_percent": -0.13, "mean_tensile_stress_in_plane_GPa": 0.5, "mean_bond_lengths_A": {"Ge–Ge": 2.448, "Si–Ge": 2.41}, "band_gap_eV": {"HSE06": 0.823, "HSE06 with spin–orbit coupling": 0.74}, "HSE06_valleys_above_conduction_edge_eV": {"L": [0.0, 0.0, 0.04, 0.04], "Δ": [0.2, 0.2, 0.21], "Γ": [0.2], "X": [0.38, 0.35, 0.35]}, "splitting_of_top_two_valence_bands_from_its_parents_under_this_strain_eV": 0.018, "small_cells_own_highest_level_above_the_valence_edge_eV": 0.002, "structure_before_relaxing": {"cell_A": [[7.99, 0.0, 0.0], [0.0, 11.3, 0.0], [0.0, 0.0, 7.961]], "symbols": ["Ge", "Si", "Ge", "Ge", "Ge", "Ge", "Ge", "Ge", "Ge", "Ge", "Ge", "Ge", "Ge", "Ge", "Ge", "Si", "Ge", "Ge", "Ge", "Ge", "Ge", "Ge", "Ge", "Ge", "Ge", "Ge", "Ge", "Ge", "Ge", "Ge", "Ge", "Ge"], "positions_A": [[0.0, 0.0, 0.995], [0.0, 1.412, 2.985], [1.998, 2.825, 2.985], [1.998, 4.238, 0.995], [0.0, 0.0, 4.976], [0.0, 1.412, 6.966], [1.998, 2.825, 6.966], [1.998, 4.238, 4.976], [0.0, 5.65, 0.995], [0.0, 7.062, 2.985], [1.998, 8.475, 2.985], [1.998, 9.888, 0.995], [0.0, 5.65, 4.976], [0.0, 7.062, 6.966], [1.998, 8.475, 6.966], [1.998, 9.888, 4.976], [3.995, 0.0, 0.995], [3.995, 1.412, 2.985], [5.993, 2.825, 2.985], [5.993, 4.238, 0.995], [3.995, 0.0, 4.976], [3.995, 1.412, 6.966], [5.993, 2.825, 6.966], [5.993, 4.238, 4.976], [3.995, 5.65, 0.995], [3.995, 7.062, 2.985], [5.993, 8.475, 2.985], [5.993, 9.888, 0.995], [3.995, 5.65, 4.976], [3.995, 7.062, 6.966], [5.993, 8.475, 6.966], [5.993, 9.888, 4.976]]}, "structure_after_relaxing": {"cell_A": [[7.99, 0.0, 0.0], [0.0, 11.3, 0.0], [0.0, 0.0, 7.962]], "symbols": ["Ge", "Si", "Ge", "Ge", "Ge", "Ge", "Ge", "Ge", "Ge", "Ge", "Ge", "Ge", "Ge", "Ge", "Ge", "Si", "Ge", "Ge", "Ge", "Ge", "Ge", "Ge", "Ge", "Ge", "Ge", "Ge", "Ge", "Ge", "Ge", "Ge", "Ge", "Ge"], "positions_A": [[0.001, 0.022, 1.023], [0.004, 1.407, 2.99], [1.97, 2.801, 2.986], [1.993, 4.232, 1.0], [0.028, -0.001, 4.949], [0.005, 1.407, 6.962], [1.997, 2.824, 6.967], [1.993, 4.232, 4.972], [0.005, 5.656, 0.995], [0.005, 7.07, 2.99], [1.998, 8.497, 3.013], [1.993, 9.895, 0.999], [-0.0, 5.649, 4.976], [0.005, 7.071, 6.962], [1.993, 8.503, 6.939], [1.994, 9.895, 4.971], [3.995, -0.002, 0.996], [3.99, 1.407, 2.99], [6.02, 2.794, 2.99], [5.997, 4.232, 1.0], [3.968, -0.024, 4.975], [3.991, 1.407, 6.962], [5.993, 2.817, 6.962], [5.997, 4.232, 4.972], [3.99, 5.648, 1.0], [3.99, 7.07, 2.99], [5.993, 8.473, 2.986], [5.998, 9.895, 0.999], [3.995, 5.642, 4.972], [3.991, 7.07, 6.962], [5.997, 8.48, 6.966], [5.997, 9.895, 4.972]]}}, "superlattice_before_relaxing": {"cell_A": [[7.99, 0.0, 0.0], [0.0, 11.3, 0.0], [0.0, 0.0, 32.022]], "symbols": ["Zn", "S", "Zn", "S", "Cd", "S", "Zn", "S", "Zn", "S", "Cd", "S", "Zn", "S", "Cd", "S", "Cd", "S", "Cd", "S", "Cd", "S", "Cd", "S", "Zn", "S", "Cd", "S", "Cd", "S", "Cd", "S", "Zn", "S", "Zn", "S", "Cd", "S", "Zn", "S", "Zn", "S", "Cd", "S", "Zn", "S", "Cd", "S", "Cd", "S", "Cd", "S", "Cd", "S", "Cd", "S", "Zn", "S", "Cd", "S", "Cd", "S", "Cd", "S", "Ge", "Si", "Ge", "Ge", "Ge", "Ge", "Ge", "Ge", "Ge", "Ge", "Ge", "Ge", "Ge", "Ge", "Ge", "Si", "Ge", "Ge", "Ge", "Ge", "Ge", "Ge", "Ge", "Ge", "Ge", "Ge", "Ge", "Ge", "Ge", "Ge", "Ge", "Ge", "Ge", "Si", "Ge", "Ge", "Ge", "Ge", "Ge", "Ge", "Ge", "Ge", "Ge", "Ge", "Ge", "Ge", "Ge", "Si", "Ge", "Ge", "Ge", "Ge", "Ge", "Ge", "Ge", "Ge", "Ge", "Ge", "Ge", "Ge", "Ge", "Ge", "Ge", "Ge"], "positions_A": [[0.037, 0.077, 1.006], [0.12, 1.452, 2.891], [1.957, 2.902, 2.971], [1.991, 4.242, 1.006], [0.036, 0.096, 5.031], [0.12, 1.452, 7.171], [1.957, 2.902, 7.091], [1.859, 4.099, 5.031], [0.038, 5.582, 1.006], [0.016, 6.804, 3.021], [1.954, 8.404, 2.971], [1.876, 9.965, 1.006], [0.036, 5.565, 5.031], [0.016, 6.804, 7.04], [1.954, 8.404, 7.091], [1.998, 9.826, 5.031], [3.97, 0.07, 1.006], [3.879, 1.59, 3.016], [6.038, 2.885, 2.971], [5.988, 4.436, 1.006], [3.965, 0.081, 5.031], [3.879, 1.59, 7.045], [6.038, 2.885, 7.091], [6.095, 4.304, 5.031], [3.947, 5.588, 1.006], [3.991, 6.941, 2.895], [6.048, 8.412, 2.973], [6.121, 10.023, 1.006], [3.92, 5.582, 5.031], [3.991, 6.941, 7.167], [6.048, 8.412, 7.089], [5.998, 9.886, 5.031], [0.037, 0.077, 9.056], [0.12, 1.452, 10.94], [1.957, 2.902, 11.02], [1.991, 4.242, 9.056], [0.036, 0.096, 13.08], [0.12, 1.452, 15.22], [1.957, 2.902, 15.14], [1.859, 4.099, 13.08], [0.038, 5.582, 9.056], [0.016, 6.804, 11.071], [1.954, 8.404, 11.021], [1.876, 9.965, 9.056], [0.036, 5.565, 13.08], [0.016, 6.804, 15.09], [1.954, 8.404, 15.14], [1.998, 9.826, 13.08], [3.97, 0.07, 9.056], [3.879, 1.59, 11.066], [6.038, 2.885, 11.02], [5.988, 4.436, 9.056], [3.965, 0.081, 13.08], [3.879, 1.59, 15.095], [6.038, 2.885, 15.14], [6.095, 4.304, 13.08], [3.947, 5.588, 9.056], [3.991, 6.941, 10.944], [6.048, 8.412, 11.022], [6.121, 10.023, 9.056], [3.92, 5.582, 13.08], [3.991, 6.941, 15.216], [6.048, 8.412, 15.138], [5.998, 9.886, 13.08], [0.001, 0.022, 17.121], [0.004, 1.407, 19.089], [1.97, 2.801, 19.084], [1.993, 4.232, 17.098], [0.028, 11.299, 21.047], [0.005, 1.407, 23.061], [1.997, 2.824, 23.065], [1.993, 4.232, 21.071], [0.005, 5.656, 17.094], [0.005, 7.07, 19.088], [1.998, 8.497, 19.111], [1.993, 9.895, 17.098], [7.99, 5.649, 21.075], [0.005, 7.071, 23.061], [1.993, 8.503, 23.038], [1.994, 9.895, 21.07], [3.995, 11.298, 17.094], [3.99, 1.407, 19.088], [6.02, 2.794, 19.089], [5.997, 4.232, 17.098], [3.968, 11.276, 21.074], [3.991, 1.407, 23.061], [5.993, 2.817, 23.061], [5.997, 4.232, 21.071], [3.99, 5.648, 17.098], [3.99, 7.07, 19.088], [5.993, 8.473, 19.085], [5.998, 9.895, 17.098], [3.995, 5.642, 21.07], [3.991, 7.07, 23.061], [5.997, 8.48, 23.065], [5.997, 9.895, 21.071], [0.001, 0.022, 25.083], [0.004, 1.407, 27.051], [1.97, 2.801, 27.046], [1.993, 4.232, 25.06], [0.028, 11.299, 29.009], [0.005, 1.407, 31.023], [1.997, 2.824, 31.027], [1.993, 4.232, 29.032], [0.005, 5.656, 25.056], [0.005, 7.07, 27.05], [1.998, 8.497, 27.073], [1.993, 9.895, 25.059], [7.99, 5.649, 29.037], [0.005, 7.071, 31.023], [1.993, 8.503, 30.999], [1.994, 9.895, 29.032], [3.995, 11.298, 25.056], [3.99, 1.407, 27.05], [6.02, 2.794, 27.051], [5.997, 4.232, 25.06], [3.968, 11.276, 29.036], [3.991, 1.407, 31.022], [5.993, 2.817, 31.023], [5.997, 4.232, 29.032], [3.99, 5.648, 25.06], [3.99, 7.07, 27.05], [5.993, 8.473, 27.047], [5.998, 9.895, 25.06], [3.995, 5.642, 29.032], [3.991, 7.07, 31.023], [5.997, 8.48, 31.026], [5.997, 9.895, 29.032]]}, "superlattice_after_relaxing": {"cell_A": [[7.99, 0.0, 0.0], [0.0, 11.3, 0.0], [0.0, 0.0, 32.022]], "symbols": ["Zn", "S", "Zn", "S", "Cd", "S", "Zn", "S", "Zn", "S", "Cd", "S", "Zn", "S", "Cd", "S", "Cd", "S", "Cd", "S", "Cd", "S", "Cd", "S", "Zn", "S", "Cd", "S", "Cd", "S", "Cd", "S", "Zn", "S", "Zn", "S", "Cd", "S", "Zn", "S", "Zn", "S", "Cd", "S", "Zn", "S", "Cd", "S", "Cd", "S", "Cd", "S", "Cd", "S", "Cd", "S", "Zn", "S", "Cd", "S", "Cd", "S", "Cd", "S", "Ge", "Si", "Ge", "Ge", "Ge", "Ge", "Ge", "Ge", "Ge", "Ge", "Ge", "Ge", "Ge", "Ge", "Ge", "Si", "Ge", "Ge", "Ge", "Ge", "Ge", "Ge", "Ge", "Ge", "Ge", "Ge", "Ge", "Ge", "Ge", "Ge", "Ge", "Ge", "Ge", "Si", "Ge", "Ge", "Ge", "Ge", "Ge", "Ge", "Ge", "Ge", "Ge", "Ge", "Ge", "Ge", "Ge", "Si", "Ge", "Ge", "Ge", "Ge", "Ge", "Ge", "Ge", "Ge", "Ge", "Ge", "Ge", "Ge", "Ge", "Ge", "Ge", "Ge"], "positions_A": [[0.021, -0.05, 0.901], [0.119, 1.223, 2.877], [1.958, 2.666, 2.969], [1.998, 4.133, 1.039], [0.04, -0.129, 5.018], [0.121, 1.211, 7.157], [1.961, 2.653, 7.067], [1.858, 3.856, 5.026], [0.042, 5.566, 0.954], [0.015, 6.563, 3.083], [1.96, 8.145, 2.869], [1.894, 9.778, 0.911], [0.031, 5.311, 5.065], [0.015, 6.566, 7.045], [1.953, 8.174, 7.007], [1.993, 9.585, 4.934], [4.0, -0.03, 0.942], [3.883, 1.375, 3.052], [6.038, 2.67, 2.848], [5.995, 4.253, 0.845], [3.958, -0.156, 5.047], [3.876, 1.336, 7.066], [6.033, 2.634, 7.032], [6.099, 4.04, 4.958], [3.956, 5.565, 0.896], [4.002, 6.688, 2.934], [6.049, 8.151, 2.96], [6.118, 9.782, 0.983], [3.927, 5.318, 5.058], [3.99, 6.71, 7.162], [6.048, 8.176, 7.032], [6.0, 9.664, 4.985], [0.043, -0.17, 9.036], [0.125, 1.209, 10.917], [1.96, 2.659, 10.964], [1.994, 4.0, 9.019], [0.04, -0.16, 13.057], [0.106, 1.291, 15.186], [1.967, 2.775, 15.127], [1.868, 3.853, 13.01], [0.033, 5.33, 9.051], [0.016, 6.55, 11.057], [1.953, 8.151, 10.964], [1.877, 9.712, 8.999], [0.03, 5.299, 13.062], [0.005, 6.71, 15.0], [1.95, 8.377, 15.243], [1.994, 9.575, 13.017], [3.971, -0.182, 9.084], [3.875, 1.344, 11.091], [6.037, 2.631, 10.973], [5.985, 4.181, 9.008], [3.955, -0.178, 13.106], [3.872, 1.323, 15.172], [5.999, 2.787, 15.233], [6.094, 4.035, 13.046], [3.95, 5.345, 9.045], [3.991, 6.686, 10.937], [6.049, 8.151, 10.949], [6.124, 9.781, 9.002], [3.931, 5.325, 13.078], [4.0, 6.822, 15.158], [6.048, 8.396, 15.16], [5.994, 9.668, 12.96], [0.013, 0.171, 17.247], [0.006, 1.673, 19.131], [1.968, 3.054, 19.12], [1.993, 4.291, 17.014], [0.024, 11.526, 21.066], [0.002, 1.651, 23.071], [1.994, 3.071, 23.094], [1.992, 4.486, 21.099], [0.025, 5.73, 17.152], [0.009, 7.33, 19.047], [1.994, 8.753, 19.207], [1.979, 10.048, 17.161], [7.984, 5.896, 21.053], [0.006, 7.308, 23.06], [1.991, 8.741, 23.097], [1.991, 10.135, 21.149], [3.973, 11.442, 17.196], [3.988, 1.666, 19.113], [6.02, 3.041, 19.19], [5.989, 4.392, 17.182], [3.969, 11.504, 21.083], [3.991, 1.655, 23.059], [5.994, 3.062, 23.116], [5.995, 4.48, 21.143], [3.961, 5.729, 17.214], [3.978, 7.329, 19.085], [5.987, 8.733, 19.107], [6.003, 10.084, 17.078], [3.997, 5.891, 21.075], [3.988, 7.311, 23.075], [5.998, 8.715, 23.114], [5.996, 10.118, 21.117], [0.003, 0.265, 25.091], [0.004, 1.643, 27.055], [1.974, 3.029, 27.099], [1.993, 4.466, 25.105], [0.028, 11.549, 29.009], [0.0, 1.515, 31.1], [1.978, 2.955, 31.001], [1.99, 4.493, 29.081], [0.007, 5.894, 25.062], [0.008, 7.32, 27.051], [2.003, 8.737, 27.11], [1.994, 10.139, 25.103], [7.993, 5.908, 29.035], [0.022, 7.143, 31.133], [1.978, 8.595, 30.917], [1.991, 10.147, 29.06], [3.993, 11.541, 25.047], [3.994, 1.633, 27.042], [6.019, 3.024, 27.079], [5.998, 4.475, 25.105], [3.97, 11.522, 29.03], [4.003, 1.606, 31.029], [6.021, 2.96, 30.918], [6.007, 4.497, 29.031], [3.989, 5.885, 25.071], [3.99, 7.306, 27.057], [5.99, 8.715, 27.091], [5.998, 10.141, 25.101], [3.999, 5.9, 29.048], [3.978, 7.185, 31.127], [6.018, 8.56, 30.997], [6.002, 10.133, 29.092]]}, "run_times": ["r²SCAN+rVV10 relaxation of a strained layer in VASP, 2 runs (32 atoms): 1,799 to 3,606 s each on 16 vCPUs (Intel Xeon).", "r²SCAN and HSE06 levels of a strained layer in VASP, 2 runs (32 atoms): 1,648 to 3,511 s each on 16 vCPUs (Intel Xeon).", "r²SCAN levels of a strained layer, without and with spin–orbit coupling, in VASP, 2 runs (32 atoms): 443 to 944 s each on 16 vCPUs (AMD EPYC, Intel Xeon).", "r²SCAN relaxation of the superlattice in VASP (128 atoms): 2,445 s on 60 vCPUs (AMD EPYC)."]}